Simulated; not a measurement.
{"formula": "BaAg(SO4)2", "space_group": "C2/m", "property": "a calculation that gave no result", "of": {"calculation": "magnetocrystalline anisotropy", "settings": {"functional": "r2SCAN", "self-consistent": false}}, "method": {"name": "magnetocrystalline anisotropy, for the crystal as relaxed in r²SCAN", "program": "dft"}, "notes": ["The remaining notes are on the crystal's structure and ground state.", "r²SCAN can choose the wrong magnetic order, or give one to a crystal that really has none."], "caution": "The crystal's structure or ground state is in some doubt; see the notes after the results.", "structure": {"cell": {"a": 8.626, "b": 5.254, "c": 8.009, "beta": 92.51}, "sites": [["Ag", "2a", 0, 0, 0], ["Ba", "2c", 0, 0, 0.5], ["S", "4i", 0.3878, 0, 0.7776], ["O", "4i", 0.276, 0, 0.9053], ["O", "4i", 0.321, 0, 0.6029], ["O", "8j", 0.0087, 0.2694, 0.2082]], "relaxed_in": "r²SCAN", "starting_structure": "a calculated one, made by putting other elements into a structure from the Materials Project or the Crystallography Open Database and relaxing it with the learned potential PET-OMat"}, "ground_state": {"method": "r²SCAN", "program": "dft", "energy_above_hull_meV_per_atom": 43, "magnetic_order": "antiferromagnetic"}, "notes_on_the_results": {"notes": ["The anisotropy is not settled, since second variation couldn't be solved, and self-consistent runs alone aren't made for an order of so low a symmetry. The finest k-mesh has 48 points, with a smearing of 0.05 eV.", "The remaining notes are on the crystal's structure and ground state.", "Without a U, the gap in r²SCAN of a compound with moments on an open d shell can be several times too narrow."]}, "run_times": {"this_calculation": ["r²SCAN single point with force-theorem magnetic anisotropy, stopped by an error (24 atoms, 48 k-points, spin-polarised): 58 s on 16 vCPUs (AMD EPYC).", "r²SCAN single point (24 atoms, 48 k-points, spin-polarised): 19 s on 16 vCPUs (AMD EPYC).", "pymatgen, Ewald sums of magnetic dipoles: 1 s on 4 vCPUs (AMD EPYC).", "Together these used 21 vCPU-minutes."]}}